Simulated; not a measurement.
{"formula": "Ti2Ru3As2", "space_group": "R3m", "property": "spin–orbit splittings at the band edges", "method": {"name": "r²SCAN with spin–orbit coupling", "program": "dft", "known_error": "In our tests on 11 semiconductors with no atom heavier than tellurium, r²SCAN's split-off energies were typically 5% under the measured ones (in Carrier and Wei, arXiv:cond-mat/0403409), while its gaps are usually too narrow, and its spin splittings have had only one test against measurement (Sakano et al., arXiv:1205.3005)."}, "notes": ["The bands, and so the gap, were made self-consistent with spin–orbit coupling, with no atom moved.", "Coordinates of k are in the reciprocal axes of the conventional cell."], "values": {"r²SCAN_gap_without_the_coupling_eV": 0.58, "r²SCAN_gap_with_the_coupling_eV": 0.53, "valence_top_at": "Γ", "conduction_bottom_at": "zone-boundary point k = (0, 0.5, 1)", "valence_split_off_energy_eV": 0.12, "valence_spin_splitting_meV": 0, "valence_spin_splitting_coefficient_α_eV_Å": 0.06, "conduction_spin_splitting_meV": 0, "conduction_spin_splitting_coefficient_α_eV_Å": "under 0.05"}, "structure": {"cell": {"a": 4.211, "c": 20.565}, "sites": [["Ti", "3a", 0, 0, 0], ["Ti", "3a", 0, 0, 0.4889], ["Ru", "3a", 0, 0, 0.1227], ["Ru", "3a", 0, 0, 0.6173], ["Ru", "3a", 0, 0, 0.8719], ["As", "3a", 0, 0, 0.2523], ["As", "3a", 0, 0, 0.7403]], "relaxed_in": "r²SCAN", "starting_structure": "a calculated one from the Open Quantum Materials Database"}, "ground_state": {"method": "r²SCAN", "program": "dft", "energy_above_hull_meV_per_atom": 29, "magnetic_order": "none"}, "notes_on_the_results": {"notes": ["Without the coupling, the valence edge at Γ has three levels within 65 meV. With it, the second pair of levels there lies 54 meV lower than the first, and the third 157 meV lower. That fits one threefold level which the crystal field has split, with a split-off energy of 118 meV, though the levels' orbitals weren't examined.", "Without the coupling, the conduction edge isn't a threefold level that lies clear of the other bands, so it gets no split-off energy.", "Spins at the valence edge: the band's two branches lie within 1 meV of each other. Near Γ they part by 2αk, with a linear coefficient α of 0.06 eV Å along [0 0 1] and next to nothing across it. The two branches carry next to no spin.", "Spins at the conduction edge: the band's two branches lie within 1 meV of each other. Near the zone-boundary point k = (0, 0.5, 1) they have no splitting that is linear in k, or one with a coefficient under 0.05 eV Å. The fit gives about 0.039, which is too small to be resolved here.", "The remaining notes are on the crystal's structure and ground state.", "At its size, the gap in r²SCAN is typically 20 to 40% too narrow, by our tests, and can be under half the real one."]}, "run_times": {"this_property": ["r²SCAN+SOC single point with band energies (7 atoms, 196 k-points, with a search for the band edges over many further k-points): 16 s on 16 vCPUs (AMD EPYC)."]}}